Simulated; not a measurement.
{"material": "amorphous SiO₂/largely crystalline HfO₂ with an oxide layer of 75% Lu and 25% Ge", "family": "dipole layers between amorphous silica and largely crystalline hafnia", "design": {"dopant": "Ge", "codopant": "Lu", "share": 75}, "added_cations_1e14_per_cm2": {"Ge": 1.81, "Lu": 5.44}, "method": "Learned potentials made this structure. NEP89 quenched the two films, and PET-MAD relaxed them, and then, with every mass set to 25 u, melted the middle of the stack at 5000 K, held it at 3200 K for 4.5 ps, cooled it to 1400 K in 9 ps and then to 100 K, and relaxed it. r²SCAN at 500 eV (PAW, Γ point, dipole correction) then relaxed it for up to 12 steps, towards 0.12 eV/Å. Atoms tagged 0 stayed where the potentials put them, and those tagged 2 moved as one body. The undoped stacks' and crystalline oxides' values were calculated beforehand in the DFT code, with the same PAW files. A threshold shift is the vacuum step of a blank, which is the same stack with a layer of HfO₂, less this stack's.", "check_against_measurements": "This method missed its check: for six elements, differences between mean shifts were 0.32 V off, where 0.25 was allowed and predicting no change gives 0.44. That supports a large change's direction, and not its size. The other quantities are unchecked. No measured shift was compared for Ge. No measured shift was compared for Lu.", "limits": "There is no silicon channel, gate metal or fixed charge, and the layer was put at the interface by hand. The potentials have no explicit long-range electrostatics. PET-MAD's energies favour large dipoles more than r²SCAN's do, so it probably exaggerates differences between layers. The slab's free faces can set its gap. The melt's height is fixed by an assumed volume for each oxide, which the added thickness mostly repeats.", "note": "This is one small glass. Its step scatters from glass to glass by 0.6 to 1.2 V, depending on the layer, so only the mean of many is a prediction. A state's shares are as the DFT code divides it among the atoms, and another division would give other shares.", "zero_of_the_shifts": "The blank only adds HfO₂ to HfO₂, which should shift nothing, yet its vacuum step lies 0.26 ± 0.05 V from that of the stack with no layer, for an unknown cause. So the zero of these shifts is unsure by about that much, and those from the blank were mostly more negative than the measured ones. This layer's mean shift is negative from the blank and positive from the stack with no layer, so the calculation doesn't show which way it moves a threshold.", "threshold_shift_of_all_cells_V": {"mean": -0.256, "standard_error": 0.082, "cells": 127, "mean_from_the_stack_with_no_layer": 0.015}, "r2SCAN": {"vacuum_step_hafnia_less_silica_eV": -1.445, "slab_gap_eV": 4.34, "highest_filled_state_shares": {"O": 0.92, "Si": 0.01, "Hf": 0.03, "Ge": 0.0, "Lu": 0.03}, "lowest_empty_state_shares": {"O": 0.38, "Si": 0.0, "Hf": 0.62, "Ge": 0.0, "Lu": 0.0}, "threshold_shift_V": 0.155, "largest_force_left_eV_per_angstrom": 0.188, "dopants": {"Ge": {"effective_coordination_number": 3.89, "oxygen_bond_angstrom": 1.748, "share_of_its_oxygens_on_Si": 0.5, "share_of_its_oxygens_on_Hf": 0.25}, "Lu": {"effective_coordination_number": 5.09, "oxygen_bond_angstrom": 2.198, "share_of_its_oxygens_on_Si": 0.52, "share_of_its_oxygens_on_Hf": 0.52}}, "Si_O_Si_bridges": 39, "oxygens_on_one_Si": 18, "O_O_bonds": 0}, "structure_from_the_learned_potentials": {"cell_angstrom": [10.5, 10.5, 29.0], "elements": "O Si O Si O O O Si Si Si Si O O O O O O O Si O O O O O O O O Si Si O O O Si Si Si Si O O O O O Si O Si Si O O Si O O O Si Si Si O O Si O O O O O O O O O O Si Si O O Si O O O Hf Hf O O O O Hf Hf O O Hf O O O Hf Hf O Hf O O O O O O Hf Hf Hf O Hf Hf O O O O O O O O O Hf Hf Hf O O O O Hf Hf O O O Hf O O Hf O Hf Hf O Hf O O O O Hf O O O O Ge O Lu Lu O Lu Ge O Lu Lu O O O O Lu O O O O O O", "tags": "000111001000100001110011001000101100001100001110000111111100111110111110122111221122221221111121112222111211111111122221222222111121212122122222111111111111111111111", "positions_angstrom": [[5.39, 8.342, 5.748], [2.246, 3.444, 5.832], [2.34, 6.485, 7.816], [3.848, 7.847, 11.027], [0.473, 8.64, 13.235], [7.334, 7.113, 15.337], [1.194, 2.421, 5.114], [0.856, 8.887, 6.33], [7.829, 4.592, 9.945], [4.861, 2.137, 6.446], [2.404, 6.354, 6.187], [0.125, 1.775, 7.439], [9.772, 9.173, 10.227], [1.341, 10.381, 5.893], [5.27, 7.155, 8.063], [6.27, 3.005, 6.458], [5.158, 4.375, 8.306], [3.265, 3.764, 10.186], [0.881, 1.575, 11.244], [4.326, 6.311, 11.392], [3.773, 2.955, 5.539], [7.704, 4.504, 8.342], [1.198, 8.932, 18.27], [2.901, 4.692, 12.96], [3.962, 6.274, 5.818], [1.108, 8.76, 7.928], [2.528, 7.841, 10.06], [6.443, 4.4, 7.311], [5.823, 9.786, 6.361], [7.312, 9.922, 5.773], [7.78, 0.263, 10.361], [1.628, 7.661, 5.592], [5.385, 2.243, 16.664], [8.133, 1.67, 11.077], [0.986, 2.712, 8.419], [5.941, 8.342, 8.919], [6.418, 5.698, 6.319], [5.719, 9.681, 7.99], [5.26, 0.685, 16.225], [10.471, 0.545, 16.941], [4.353, 1.982, 7.997], [0.433, 1.247, 5.936], [5.031, 0.62, 5.888], [8.786, 10.09, 6.325], [9.395, 9.861, 16.598], [5.121, 8.513, 10.273], [3.604, 8.682, 12.341], [1.553, 7.498, 8.829], [9.752, 8.802, 6.062], [9.444, 0.815, 5.473], [1.853, 4.984, 5.496], [2.349, 4.183, 11.537], [0.096, 5.28, 9.943], [5.748, 5.72, 11.924], [1.258, 0.263, 12.072], [9.706, 1.481, 11.521], [6.849, 7.964, 14.036], [5.361, 2.419, 10.398], [0.121, 3.906, 9.066], [8.699, 10.322, 7.941], [7.525, 8.303, 9.226], [6.608, 5.415, 10.58], [5.648, 4.232, 12.626], [0.211, 6.68, 9.183], [1.296, 1.692, 9.675], [2.088, 3.343, 7.431], [1.29, 5.288, 11.016], [8.505, 9.608, 9.371], [4.479, 3.15, 9.21], [9.125, 5.294, 10.585], [5.635, 8.986, 14.556], [5.295, 6.881, 6.461], [4.748, 1.4, 13.176], [7.796, 0.506, 23.882], [7.468, 9.256, 22.068], [10.176, 5.048, 16.537], [5.128, 5.795, 19.706], [6.346, 7.514, 20.171], [10.237, 0.511, 23.831], [4.939, 9.262, 21.872], [3.894, 7.598, 19.832], [2.317, 3.824, 17.913], [1.105, 4.006, 22.357], [2.545, 4.005, 23.884], [4.986, 7.511, 23.83], [8.942, 5.756, 23.457], [8.845, 3.847, 19.911], [7.796, 4.006, 23.886], [2.218, 2.256, 22.069], [10.5, 2.326, 19.631], [9.959, 5.556, 19.743], [1.874, 1.959, 18.532], [2.91, 5.61, 14.73], [8.234, 0.244, 15.832], [2.546, 0.505, 23.883], [8.604, 4.064, 15.868], [10.096, 8.653, 15.798], [8.772, 1.484, 18.954], [7.468, 2.258, 22.07], [3.69, 5.756, 23.458], [3.691, 9.255, 23.457], [6.355, 4.008, 22.359], [0.924, 7.423, 20.256], [7.574, 7.484, 18.416], [10.261, 9.031, 19.732], [2.218, 9.256, 22.069], [3.398, 5.193, 18.921], [4.721, 5.557, 15.172], [7.222, 1.769, 12.443], [2.249, 7.551, 14.61], [0.971, 4.058, 20.193], [6.272, 2.853, 15.439], [6.117, 4.068, 20.237], [2.653, 10.208, 15.744], [7.16, 2.37, 19.767], [1.104, 0.506, 22.358], [8.942, 2.257, 23.459], [10.237, 4.012, 23.828], [10.191, 2.263, 21.873], [6.104, 8.861, 17.987], [7.796, 7.506, 23.883], [1.106, 7.506, 22.355], [8.941, 9.256, 23.458], [2.546, 7.505, 23.881], [10.19, 9.265, 21.872], [10.189, 5.765, 21.872], [5.103, 9.32, 19.678], [8.923, 7.42, 19.943], [6.266, 0.536, 20.211], [2.373, 7.176, 18.607], [2.218, 5.755, 22.069], [1.968, 0.163, 17.556], [6.355, 7.506, 22.357], [0.566, 0.398, 20.182], [6.355, 0.506, 22.357], [10.449, 3.334, 17.68], [7.468, 5.755, 22.071], [10.237, 7.511, 23.828], [3.339, 7.412, 16.982], [3.691, 2.255, 23.459], [4.94, 2.262, 21.875], [4.986, 4.01, 23.83], [4.986, 0.508, 23.829], [4.939, 5.765, 21.874], [0.478, 7.673, 14.665], [6.241, 5.937, 17.999], [6.425, 0.535, 14.394], [6.62, 5.168, 15.933], [8.949, 6.026, 17.819], [8.628, 2.18, 16.856], [5.535, 2.534, 12.164], [4.028, 2.977, 17.144], [4.538, 9.076, 16.445], [9.595, 9.707, 12.174], [6.426, 6.82, 12.901], [7.857, 9.088, 13.35], [10.495, 6.046, 14.804], [1.484, 2.87, 11.958], [2.42, 9.717, 13.553], [8.914, 9.156, 18.024], [1.849, 4.506, 16.06], [6.55, 2.417, 17.869], [3.72, 10.044, 18.432], [7.949, 3.022, 10.299], [0.939, 5.717, 18.182]]}, "structure_after_r2SCAN": {"cell_angstrom": [10.5, 10.5, 29.0], "elements": "O Si O Si O O O Si Si Si Si O O O O O O O Si O O O O O O O O Si Si O O O Si Si Si Si O O O O O Si O Si Si O O Si O O O Si Si Si O O Si O O O O O O O O O O Si Si O O Si O O O Hf Hf O O O O Hf Hf O O Hf O O O Hf Hf O Hf O O O O O O Hf Hf Hf O Hf Hf O O O O O O O O O Hf Hf Hf O O O O Hf Hf O O O Hf O O Hf O Hf Hf O Hf O O O O Hf O O O O Ge O Lu Lu O Lu Ge O Lu Lu O O O O Lu O O O O O O", "tags": "000111001000100001110011001000101100001100001110000111111100111110111110122111221122221221111121112222111211111111122221222222111121212122122222111111111111111111111", "positions_angstrom": [[5.39, 8.342, 5.748], [2.246, 3.444, 5.832], [2.34, 6.485, 7.816], [3.909, 7.792, 11.029], [0.481, 8.043, 12.47], [7.539, 6.898, 15.36], [1.194, 2.421, 5.114], [0.856, 8.887, 6.33], [7.843, 4.516, 9.937], [4.861, 2.137, 6.446], [2.404, 6.354, 6.187], [0.125, 1.775, 7.439], [9.801, 9.146, 10.114], [1.341, 10.381, 5.893], [5.27, 7.155, 8.063], [6.27, 3.005, 6.458], [5.158, 4.375, 8.306], [3.236, 3.712, 10.136], [0.862, 1.475, 11.217], [4.434, 6.304, 11.509], [3.773, 2.955, 5.539], [7.704, 4.504, 8.342], [1.215, 8.336, 17.746], [3.007, 4.535, 12.876], [3.962, 6.274, 5.818], [1.108, 8.76, 7.928], [2.598, 7.769, 10.044], [6.443, 4.4, 7.311], [5.823, 9.786, 6.361], [7.312, 9.922, 5.773], [7.754, 0.174, 10.32], [1.628, 7.661, 5.592], [5.404, 1.822, 16.275], [8.147, 1.58, 11.018], [0.986, 2.712, 8.419], [5.941, 8.342, 8.919], [6.418, 5.698, 6.319], [5.719, 9.681, 7.99], [5.296, 0.254, 15.87], [10.535, 0.107, 16.556], [4.353, 1.982, 7.997], [0.433, 1.247, 5.936], [5.031, 0.62, 5.888], [8.786, 10.09, 6.325], [9.496, 9.454, 16.04], [5.179, 8.48, 10.296], [3.682, 8.702, 12.295], [1.553, 7.498, 8.829], [9.752, 8.802, 6.062], [9.444, 0.815, 5.473], [1.853, 4.984, 5.496], [2.342, 4.063, 11.513], [0.095, 5.258, 9.978], [5.796, 5.528, 11.933], [1.176, 0.135, 12.051], [9.705, 1.395, 11.461], [7.024, 7.631, 13.974], [5.381, 2.397, 10.34], [0.121, 3.906, 9.066], [8.699, 10.322, 7.941], [7.532, 8.253, 9.162], [6.571, 5.274, 10.543], [5.713, 4.031, 12.606], [0.236, 6.662, 9.226], [1.294, 1.653, 9.655], [2.088, 3.343, 7.431], [1.265, 5.189, 11.073], [8.497, 9.556, 9.326], [4.482, 3.14, 9.19], [9.11, 5.258, 10.596], [5.718, 8.553, 14.322], [5.295, 6.881, 6.461], [4.724, 1.123, 12.951], [7.883, -0.063, 23.369], [7.555, 8.687, 21.556], [10.284, 4.512, 16.012], [5.239, 5.249, 19.187], [6.43, 6.948, 19.644], [10.324, -0.058, 23.318], [5.026, 8.693, 21.359], [3.981, 7.039, 19.325], [2.321, 3.345, 17.53], [1.192, 3.437, 21.844], [2.632, 3.436, 23.371], [5.073, 6.942, 23.318], [9.029, 5.187, 22.944], [8.909, 3.277, 19.429], [7.883, 3.437, 23.373], [2.306, 1.687, 21.556], [10.564, 1.769, 19.157], [9.975, 4.995, 19.221], [1.963, 1.475, 18.171], [3.088, 5.452, 14.667], [8.305, -0.121, 15.373], [2.633, -0.064, 23.37], [8.757, 3.492, 15.288], [10.292, 8.598, 14.915], [8.833, 0.915, 18.516], [7.555, 1.688, 21.557], [3.777, 5.186, 22.945], [3.778, 8.685, 22.944], [6.442, 3.438, 21.846], [0.985, 6.887, 19.762], [7.637, 6.934, 17.678], [10.292, 8.447, 19.192], [2.305, 8.687, 21.556], [3.446, 4.704, 18.474], [4.954, 5.386, 14.822], [7.227, 1.635, 12.364], [2.149, 7.211, 14.179], [1.044, 3.522, 19.678], [6.236, 2.472, 15.035], [6.198, 3.52, 19.741], [2.707, 9.816, 15.504], [7.217, 1.805, 19.298], [1.192, -0.063, 21.845], [9.029, 1.688, 22.946], [10.324, 3.442, 23.315], [10.278, 1.694, 21.36], [6.135, 8.329, 17.487], [7.884, 6.937, 23.37], [1.193, 6.937, 21.842], [9.028, 8.687, 22.945], [2.633, 6.936, 23.368], [10.277, 8.696, 21.359], [10.276, 5.196, 21.359], [5.216, 8.733, 19.222], [8.975, 6.872, 19.291], [6.356, -0.043, 19.718], [2.423, 6.632, 18.168], [2.305, 5.186, 21.556], [1.988, -0.336, 17.304], [6.442, 6.937, 21.844], [0.679, -0.196, 19.614], [6.442, -0.064, 21.844], [10.539, 2.813, 17.221], [7.556, 5.186, 21.558], [10.324, 6.942, 23.315], [3.297, 6.825, 16.434], [3.778, 1.686, 22.946], [5.028, 1.693, 21.362], [5.073, 3.441, 23.317], [5.074, -0.061, 23.316], [5.026, 5.196, 21.361], [0.4, 7.204, 13.976], [6.307, 5.355, 17.457], [6.4, 0.135, 14.025], [6.779, 4.648, 15.377], [8.988, 5.362, 17.288], [8.726, 1.714, 16.441], [5.524, 2.361, 12.101], [4.055, 2.543, 16.762], [4.522, 8.641, 16.08], [9.618, 9.536, 12.085], [6.726, 6.374, 12.959], [7.923, 8.75, 13.18], [10.257, 5.694, 14.37], [1.485, 2.746, 11.953], [2.231, 9.39, 13.43], [9.037, 8.573, 17.35], [1.919, 4.117, 15.663], [6.628, 1.952, 17.414], [3.74, 9.466, 18.086], [7.993, 2.941, 10.248], [0.968, 5.213, 17.727]]}, "run_times": ["melt and quench of 2 cells with the learned potential PET-MAD, 64 runs (165 atoms): 2,014 to 6,081 s each on 4 vCPUs (AMD EPYC, Intel Xeon).", "r²SCAN relaxation, 128 runs (165 atoms): 111 to 1,196 s each on 16 vCPUs (AMD EPYC, Intel Xeon).", "HSE06 single point, 4 runs (165 atoms): 721 to 975 s each on 16 vCPUs (AMD EPYC, Intel Xeon)."]}